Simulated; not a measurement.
{"formula": "Cs3Bi3SnS8", "space_group": "R-3m", "property": "electric field gradients and quadrupole couplings", "method": {"name": "r²SCAN+rVV10", "program": "dft", "known_error": "In our tests on 74 crystals, 83 quadrupole couplings of various elements lay typically 10% from the measured ones, and within 25% four times in five, though small ones can be far off."}, "notes": ["The gradients are for atoms at rest. Vzz is the tensor's principal value of largest size. A coupling is the size of eQVzz/h, for the isotope's tabulated quadrupole moment Q (Stone, IAEA, INDC(NDS)-0833, 2021, and for Bi arXiv:2503.19488). A site's number counts its element's sites in the structure's order. The gradients are calculated with harder PAW data than usual, which can change the gradients at elements other than Bi by about a tenth.", "Spin–orbit coupling is left out, which can move the gradients at and beside Bi and Sn. In our tests it moved some heavy elements' by next to nothing, and Bi's in Bi₂Se₃ by over half."], "caution": "Some of these results are doubtful; see the notes after them.", "structure": {"cell": {"a": 8.079, "c": 24.745}, "sites": [["Cs", "9d", 0.5, 0, 0.5], ["Bi", "9e", 0.5, 0, 0], ["Sn", "3a", 0, 0, 0], ["S", "6c", 0, 0, 0.2694], ["S", "18h", 0.1534, 0.8466, 0.0597]], "relaxed_in": "r²SCAN+rVV10", "starting_structure": "a calculated one from the Alexandria database"}, "values": {"sites": {"Cs": {"Vzz_1e21_V_per_m2": -16.5, "asymmetry": 0.27, "isotope": "133Cs", "quadrupole_coupling_size_MHz": 1.37, "highest_NQR_line_MHz": 0.291}, "Bi": {"Vzz_1e21_V_per_m2": -4.24, "asymmetry": 0.85, "Vzz_axis": "at 21° to its shortest bond (to S)", "isotope": "209Bi", "quadrupole_coupling_size_MHz": 43.3, "highest_NQR_line_MHz": 6.77}, "Sn": {"Vzz_1e21_V_per_m2": 1.6, "asymmetry": 0.0}, "S1": {"Vzz_1e21_V_per_m2": -0.124, "asymmetry": 0.0, "isotope": "33S", "quadrupole_coupling_size_MHz": 0.209, "highest_NQR_line_MHz": 0.104}, "S2": {"Vzz_1e21_V_per_m2": 6.37, "asymmetry": 0.21, "isotope": "33S", "quadrupole_coupling_size_MHz": 10.7, "highest_NQR_line_MHz": 5.39}}}, "ground_state": {"method": "r²SCAN+rVV10", "program": "dft", "energy_above_hull_meV_per_atom": 34, "magnetic_order": "none"}, "notes_on_the_results": {"notes": ["By Löwdin's projections, Bi's p orbital along the axis of Vzz holds 0.72 electrons, and the two across it 0.71 each on average. These counts move charge from anions to cations, so they compare only between sites with like neighbours, and to about 0.03 electron. In our tests an imbalance of under 0.2 electron followed the gradient poorly.", "Where the asymmetry is near 1, Vzz's sign and axis say little.", "The remaining notes are on the crystal's structure and ground state.", "Spin–orbit coupling narrows the gap in r²SCAN+rVV10 little, if at all. In our tests on such compounds of Pb, Bi or Po, that gap was typically 20 to 30% narrower than HSE06's, which may itself be too wide."]}, "run_times": {"this_property": ["r²SCAN+rVV10 single point with electric field gradients (15 atoms, 108 k-points, 800 eV cutoff): 1.8 min on 4 vCPUs (Intel Xeon).", "r²SCAN+rVV10 single point (15 atoms, 108 k-points): 47 s on 4 vCPUs (Intel Xeon).", "Together these used 10 vCPU-minutes."]}}